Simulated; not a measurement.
{"material": "amorphous Y₀.₈Pr₀.₂O₁.₅ on monolayer MoS₂", "family": "amorphous insulators on monolayer channels", "design": {"channel": "MoS2", "host": "Y", "guest": "Pr", "share": 0.2, "nitrogen": 0}, "what": "one cell of amorphous Y₀.₈Pr₀.₂O₁.₅", "formula": "Pr8Y32O60", "method": "Quenched from the melt with the learned potential PET-MAD, which also gave the vibrations, and relaxed with its cell in r²SCAN (our DFT code). The gap with vibrations is from one snapshot, so its difference from the gap at rest is noisy. A gap is at Γ. It passes over one filled level for every 20 anions, and up to as many empty ones that are spread over fewer than ten atoms. The optical permittivity is from r²SCAN in VASP.", "check_against_measurements": {"summary": "This method failed its check, against 20 barriers for holes by photoemission on MoS₂ and WS₂ of one or more layers. A change of insulator was 1.31 eV off (root mean square), where 0.5 was allowed and predicting no change gives 1.28. The values were 1.0 eV off, and the worst, one each of TiO₂ and ZnO, 2.5 eV. Three changes of channel on silica were 0.95 eV off, against 0.57. Six conduction edges by internal photoemission were from 0.4 eV too low to 1.4 eV too high. These figures are from before hydrogen was tethered to the anions in the melt. The channel's gap, which the barrier for electrons subtracts, is unchecked, as are the density, the permittivity and the bonds.", "properties": {}}, "known_limit": "Where our DFT code holds a lanthanide's 4f shell in the core, it uses pslibrary's PAW files with an added f projector. That projector was set by agreement with VASP, so a repeat in VASP isn't wholly independent.", "caveats": ["The learned potential treated Pr as La. DFT has Pr with its 4f shell in the core, so the edges leave out any 4f levels.", "By our own rule, a cell is partly crystallised if its cations' strongest Bragg peak is over half a perfect crystal's. Glassy ones have 0.15 to 0.4 of it, and some lie between.", "The hybrid's gaps of these glasses can miss those of real films by about 2 eV either way. Silica's is 9.9 eV against a measured 8.9 (Afanas'ev and Stesmans, 2000)."], "quench_ps": 13.8, "partly_crystallised": false, "density_g_cm3": 5.075, "optical_permittivity_zz": 3.783, "gap_ev": {"r2scan": 3.687, "hse06": 4.671, "dielectric_dependent_pbe0": 5.532, "dielectric_dependent_pbe0_with_vibrations": 5.226}, "cations": {"Pr": {"anions_around": 6.125, "median_bond_angstrom": 2.439}, "Y": {"anions_around": 5.844, "median_bond_angstrom": 2.267}}, "largest_force_left_ev_angstrom": 0.023, "structure_from_learned_potential": {"lattice_angstrom": [[11.771, 0.0, 0.0], [0.0, 11.771, 0.0], [0.0, 0.0, 11.771]], "sites_fractional": [["Pr", 0.3417, 0.1638, 0.3247], ["Y", 0.3768, 0.0196, 0.5706], ["Pr", 0.8843, 0.1052, 0.5199], ["Y", 0.445, 0.0338, 0.0523], ["Y", 0.2938, 0.5559, 0.3226], ["O", 0.4737, 0.0896, 0.7145], ["O", 0.0678, 0.0406, 0.0859], ["Y", 0.6846, 0.2315, 0.007], ["O", 0.4872, 0.0537, 0.2354], ["O", 0.0752, 0.898, 0.8666], ["O", 0.7151, 0.0259, 0.6383], ["O", 0.9745, 0.0784, 0.6976], ["O", 0.8795, 0.3176, 0.3288], ["Y", 0.6075, 0.1858, 0.6062], ["O", 0.4797, 0.7691, 0.1244], ["O", 0.0762, 0.8261, 0.2768], ["O", 0.4572, 0.3636, 0.719], ["O", 0.9223, 0.5058, 0.0751], ["Y", 0.6375, 0.9043, 0.5077], ["O", 0.747, 0.8588, 0.8602], ["Y", 0.169, 0.849, 0.4312], ["O", 0.7845, 0.2584, 0.6294], ["Pr", 0.1418, 0.2262, 0.6635], ["O", 0.3067, 0.2063, 0.1344], ["Y", 0.1822, 0.1704, 0.0087], ["O", 0.4742, 0.8535, 0.5966], ["Y", 0.2904, 0.9038, 0.8419], ["Y", 0.5926, 0.6591, 0.2443], ["O", 0.8753, 0.5637, 0.8447], ["O", 0.3118, 0.0689, 0.9146], ["O", 0.5954, 0.8333, 0.3291], ["O", 0.9244, 0.5045, 0.5633], ["O", 0.6605, 0.1572, 0.8293], ["Y", 0.4133, 0.8761, 0.2811], ["O", 0.7734, 0.993, 0.4001], ["Y", 0.8498, 0.1774, 0.7974], ["Y", 0.0541, 0.7101, 0.8964], ["Y", 0.9947, 0.4158, 0.9287], ["O", 0.2947, 0.9803, 0.3994], ["O", 0.4986, 0.2147, 0.9979], ["Y", 0.8253, 0.424, 0.7115], ["O", 0.177, 0.7298, 0.5818], ["O", 0.3549, 0.3622, 0.3279], ["O", 0.047, 0.2229, 0.4961], ["O", 0.1108, 0.5138, 0.355], ["Y", 0.7793, 0.6116, 0.4861], ["Y", 0.9029, 0.8673, 0.3403], ["Y", 0.28, 0.4636, 0.7979], ["O", 0.8552, 0.1343, 0.9811], ["O", 0.0032, 0.9299, 0.4911], ["Y", 0.4, 0.3729, 0.5206], ["O", 0.7835, 0.3574, 0.8951], ["O", 0.2076, 0.6369, 0.1615], ["Y", 0.368, 0.7022, 0.5704], ["O", 0.637, 0.9797, 0.0502], ["O", 0.6384, 0.3993, 0.1043], ["O", 0.2257, 0.9584, 0.6716], ["O", 0.3192, 0.7434, 0.3785], ["O", 0.1176, 0.5429, 0.8338], ["Y", 0.4183, 0.2151, 0.8322], ["Y", 0.6732, 0.0129, 0.2353], ["Y", 0.6121, 0.7953, 0.9941], ["O", 0.6395, 0.6378, 0.8841], ["O", 0.3106, 0.934, 0.1369], ["O", 0.8815, 0.688, 0.3536], ["O", 0.9872, 0.7677, 0.0555], ["Pr", 0.8862, 0.9378, 0.9982], ["Y", 0.6139, 0.9845, 0.7943], ["Y", 0.1444, 0.8709, 0.1092], ["Y", 0.3497, 0.6539, 0.0511], ["O", 0.2323, 0.7615, 0.9508], ["O", 0.0474, 0.2886, 0.0512], ["O", 0.3115, 0.2023, 0.542], ["O", 0.857, 0.9695, 0.1872], ["O", 0.4377, 0.5545, 0.1964], ["O", 0.1919, 0.43, 0.6266], ["O", 0.5344, 0.0645, 0.4803], ["O", 0.7463, 0.7652, 0.5782], ["O", 0.5691, 0.3092, 0.4719], ["Y", 0.7818, 0.7058, 0.7549], ["Pr", 0.0092, 0.6184, 0.2099], ["Pr", 0.432, 0.3736, 0.1135], ["Y", 0.0464, 0.9052, 0.6817], ["O", 0.4744, 0.8943, 0.8949], ["O", 0.7094, 0.6803, 0.1084], ["O", 0.3946, 0.4919, 0.9514], ["O", 0.3866, 0.611, 0.732], ["O", 0.9797, 0.3169, 0.7683], ["O", 0.6756, 0.5373, 0.3575], ["Y", 0.7528, 0.528, 0.0059], ["Pr", 0.9316, 0.1792, 0.1673], ["O", 0.3982, 0.5494, 0.481], ["Pr", 0.684, 0.3483, 0.3129], ["Y", 0.078, 0.5865, 0.6417], ["Y", 0.0081, 0.3889, 0.4351], ["Y", 0.54, 0.5293, 0.7743], ["O", 0.974, 0.7333, 0.7221], ["O", 0.6922, 0.5456, 0.6639], ["O", 0.7273, 0.1864, 0.1897], ["O", 0.2407, 0.2853, 0.8495]]}, "structure_after_r2scan": {"lattice_angstrom": [[11.785, -0.099, 0.282], [-0.099, 11.646, 0.003], [0.282, 0.003, 11.768]], "sites_fractional": [["Pr", 0.3167, 0.1598, 0.3142], ["Y", 0.3802, 0.0267, 0.5667], ["Pr", 0.89, 0.1023, 0.5177], ["Y", 0.4429, 0.0294, 0.0584], ["Y", 0.292, 0.5516, 0.3162], ["O", 0.4745, 0.0787, 0.722], ["O", 0.0645, 0.041, 0.0874], ["Y", 0.6835, 0.2261, 0.0087], ["O", 0.4817, 0.0631, 0.2415], ["O", 0.0538, 0.9015, 0.8696], ["O", 0.7201, 0.0224, 0.642], ["O", 0.9814, 0.0824, 0.6922], ["O", 0.8763, 0.306, 0.334], ["Y", 0.6165, 0.1878, 0.6128], ["O", 0.4717, 0.7821, 0.1274], ["O", 0.075, 0.8237, 0.2738], ["O", 0.4613, 0.3594, 0.7159], ["O", 0.9157, 0.5087, 0.0776], ["Y", 0.6369, 0.9033, 0.5131], ["O", 0.7532, 0.8608, 0.8647], ["Y", 0.1634, 0.8427, 0.4274], ["O", 0.796, 0.2568, 0.6269], ["Pr", 0.1453, 0.2215, 0.6552], ["O", 0.2916, 0.2189, 0.1299], ["Y", 0.1778, 0.1717, 0.0034], ["O", 0.4606, 0.8523, 0.5924], ["Y", 0.3155, 0.9069, 0.8274], ["Y", 0.5824, 0.6587, 0.2513], ["O", 0.8735, 0.5648, 0.8457], ["O", 0.3144, 0.0597, 0.9245], ["O", 0.591, 0.8357, 0.3334], ["O", 0.9237, 0.506, 0.5646], ["O", 0.6625, 0.1671, 0.8242], ["Y", 0.4108, 0.8791, 0.2883], ["O", 0.7743, 0.9928, 0.4018], ["Y", 0.8577, 0.1792, 0.7962], ["Y", 0.0555, 0.7142, 0.8973], ["Y", 0.9886, 0.4168, 0.9293], ["O", 0.2915, 0.9767, 0.4101], ["O", 0.4971, 0.2101, 0.9981], ["Y", 0.8241, 0.4236, 0.7152], ["O", 0.1759, 0.7332, 0.5863], ["O", 0.3771, 0.3538, 0.3195], ["O", 0.0575, 0.2191, 0.4821], ["O", 0.1099, 0.5031, 0.3454], ["Y", 0.7744, 0.6061, 0.4887], ["Y", 0.901, 0.8652, 0.3388], ["Y", 0.2773, 0.458, 0.7913], ["O", 0.8544, 0.1309, 0.977], ["O", 0.0012, 0.9267, 0.4911], ["Y", 0.414, 0.3706, 0.5112], ["O", 0.7892, 0.3561, 0.9013], ["O", 0.2086, 0.6355, 0.1546], ["Y", 0.3631, 0.6962, 0.5643], ["O", 0.6351, 0.9872, 0.0521], ["O", 0.635, 0.3957, 0.1075], ["O", 0.2251, 0.9838, 0.681], ["O", 0.3135, 0.7368, 0.3742], ["O", 0.1189, 0.5443, 0.8362], ["Y", 0.4197, 0.2122, 0.8341], ["Y", 0.6691, 0.0147, 0.243], ["Y", 0.6151, 0.7981, 0.0002], ["O", 0.6367, 0.6386, 0.8896], ["O", 0.3, 0.9511, 0.162], ["O", 0.8853, 0.6832, 0.3569], ["O", 0.9899, 0.7643, 0.0606], ["Pr", 0.8898, 0.935, 0.9984], ["Y", 0.6244, 0.9888, 0.803], ["Y", 0.1476, 0.8755, 0.1055], ["Y", 0.3516, 0.6573, 0.0436], ["O", 0.2367, 0.7766, 0.9463], ["O", 0.0422, 0.2889, 0.0458], ["O", 0.3168, 0.2046, 0.5315], ["O", 0.852, 0.9692, 0.189], ["O", 0.4337, 0.5601, 0.1856], ["O", 0.194, 0.4316, 0.6258], ["O", 0.5477, 0.0665, 0.4875], ["O", 0.741, 0.7618, 0.58], ["O", 0.5861, 0.314, 0.48], ["Y", 0.7838, 0.7065, 0.7559], ["Pr", 0.0112, 0.6177, 0.2088], ["Pr", 0.4326, 0.3724, 0.1116], ["Y", 0.0515, 0.9089, 0.6841], ["O", 0.4834, 0.8889, 0.8968], ["O", 0.7022, 0.6825, 0.1133], ["O", 0.3959, 0.4892, 0.9433], ["O", 0.3869, 0.6078, 0.7256], ["O", 0.9839, 0.3227, 0.763], ["O", 0.6733, 0.5415, 0.3555], ["Y", 0.7497, 0.5299, 0.0099], ["Pr", 0.9252, 0.1757, 0.1657], ["O", 0.4018, 0.548, 0.4657], ["Pr", 0.6847, 0.348, 0.3104], ["Y", 0.0743, 0.5831, 0.6476], ["Y", 0.0025, 0.3838, 0.4352], ["Y", 0.5347, 0.5293, 0.7816], ["O", 0.9752, 0.7333, 0.7236], ["O", 0.6934, 0.5425, 0.6705], ["O", 0.7249, 0.187, 0.1892], ["O", 0.2408, 0.2745, 0.8387]]}, "run_times": ["r²SCAN and HSE06 on the channel in our DFT code, 2 runs (3 to 12 atoms): 8 to 30 s each on 16 vCPUs (AMD EPYC, Intel Xeon).", "melt, quench and vibrations of the glass with PET-MAD, 6 runs (100 atoms): 2,038 to 2,684 s each on 4 vCPUs (AMD EPYC).", "r²SCAN relaxation of the glass in our DFT code, 6 runs (100 atoms): 202 to 702 s each on 16 vCPUs (AMD EPYC).", "levels of the glass in our DFT code, once with HSE06 and twice with dielectric-dependent PBE0, 6 runs (100 atoms): 234 to 413 s each on 16 vCPUs (AMD EPYC, Intel Xeon).", "melt and quench of the film with PET-MAD, 16 runs (122 atoms): 1,255 to 2,001 s each on 4 vCPUs (AMD EPYC).", "relaxation of the sheet on the film with PET-MAD and D3, 16 runs (158 atoms): 314 to 650 s each on 4 vCPUs (AMD EPYC, Intel Xeon).", "r²SCAN+rVV10 relaxation of the stack in our DFT code, 15 runs (158 atoms): 95 to 262 s each on 16 vCPUs (AMD EPYC, Intel Xeon).", "r²SCAN+rVV10 relaxation of the stack in our DFT code, with no result as it stopped with an error, 2 runs: 25 to 27 s each on 16 vCPUs (AMD EPYC)."]}